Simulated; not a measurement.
{"formula": "TaV4W5", "space_group": "P4/mmm", "property": "optical response and colour of a metal", "method": {"name": "r²SCAN", "program": "dft", "known_error": "In our tests on 21 metals, its reflectance near 633 nm missed the measured one by 4 percentage points in the median, but by 19 to 28 in copper, TiN and AuAl₂, and in an earlier test by 38 in VN."}, "notes": ["The spectrum is that of independent particles, without local fields or spin–orbit coupling. The free electrons' damping isn't calculated, but taken as 0.1 eV. The transitions between bands are smeared by 0.1 eV, and their lifetimes, which would smooth peaks and dips, are left out.", "A reflectance is a flat surface's at normal incidence, and the colour is that of its mirror reflection in daylight. They and ε are means over polarisations. The film is free-standing and has that mean ε, and the sunlight is AM1.5G. The sphere is far smaller than the wavelength, and a value for a range is a mean over photon energy.", "The lowest plasmon is taken as the first energy at which ε₁ rises through zero with an ε₂ under 2, or under 5 if that zero is sharp. The strongest peak of energy loss can lie far higher. Over 8 eV ε₁ often grazes zero, so the plasmon can be many eV wide, and another zero could have counted. Its energy hasn't been tested against measurement."], "values": {"unscreened_plasma_energy_of_free_electrons_eV": 7.01, "least_unscreened_plasma_energy_over_polarisations_eV": 6.25, "polarisation_of_plasmon_and_onset": "across c", "lowest_plasmon_eV": 23.99, "interband_onset_eV": null, "reflectance_percent": {"450 nm": 54, "550 nm": 55, "633 nm": 57, "650 nm": 57}, "permittivity_at_633_nm": {"ε1": -0.62, "ε2": 24}, "interband_ε2": {"0.5 eV": 37, "0.75 eV": 25, "1 eV": 24, "1.25 eV": 24, "1.5 eV": 25, "2 eV": 23, "3 eV": 20, "5 eV": 22}, "plasmonic_quality_−ε1/ε2_at_633_nm": 0.03, "colour_CIELAB": {"L*": 79, "a*": 1, "b*": 1, "C*": 1}, "sunlight_absorbed_by_an_opaque_piece_percent": 35, "daylight_through_a_10_nm_film_percent": 19, "width_of_hyperbolic_range_eV": 0.0, "absorption_of_a_small_sphere_in_water_um2_per_um3": {"400 to 700 nm": 11, "700 to 1350 nm": 4.7}, "mean_interband_ε2_from_800_to_2500_nm": 26}, "structure": {"cell": {"a": 3.101, "c": 15.51}, "sites": [["Ta", "1a", 0, 0, 0], ["V", "2g", 0, 0, 0.2053], ["V", "2g", 0, 0, 0.4021], ["W", "1d", 0.5, 0.5, 0.5], ["W", "2h", 0.5, 0.5, 0.1087], ["W", "2h", 0.5, 0.5, 0.3045]], "relaxed_in": "r²SCAN", "starting_structure": "a calculated one from the Alexandria database"}, "ground_state": {"method": "r²SCAN", "program": "dft", "energy_above_hull_meV_per_atom": 54, "magnetic_order": "none"}, "notes_on_the_results": {"notes": ["The free electrons' plasma energy is 7.01 eV (7.4 across c and 6.2 along c). The plasmon is given for light polarised across c, where the crystal conducts best. That polarisation's ε₁ first rises through zero at 2.06 eV, but with an ε₂ of 24 that is too damped to count as a plasmon. The lowest zero that is sharp, or has little loss, is the plasmon at 23.99 eV.", "Up to 8 eV, the mean ε₂ of the transitions between bands has a local peak of 23 at 4.9 eV. For light polarised across c, the ε₂ of the transitions between bands is already over 1 at 0.3 eV, the lowest energy that is looked at, so no onset is given. A clear window, in which it stays under 1 just above the plasmon, is looked for only where the plasmon lies under 5 eV.", "The absorption of a small sphere of it in water has no strong, clear peak between 0.5 and 5 eV, but rises to 24 μm² per μm³ by 5 eV. The sphere's plasmon needs ε₁ near −3.5 and a small ε₂.", "From 4.24 eV to 4.51 eV, ε₁ is negative for one polarisation and positive for another, and that is the widest of several such stretches. But to count as hyperbolic it has to be larger in size than ε₂ in both, and no such range is 0.05 eV wide. Within that stretch it comes nearest at 4.40 eV, where ε is 0.64 + 17i across c and −0.68 + 18i along c."]}, "run_times": {"this_property": ["r²SCAN single point with independent-particle optics (10 atoms, 392 k-points, 166 bands, k·p interpolation between the k-points): 2.0 min on 4 vCPUs (AMD EPYC)."]}}